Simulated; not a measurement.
{"subject": "A step of wet etching: the Si–Si bond of SiF–Si across the dimer of a nine-atom cage cut from Si(100) and capped with H, attacked in water by HF₂⁻, with 3 further water molecules", "context": "The cluster is a free molecule that stands for one site of silicon, with no lattice to hold it. The etchant is met in buffered and dilute HF. Clusters and etchants are crossed systematically, so this needn't be a workable etch, and one step's rate isn't a film's etch rate.", "cluster_smiles": "F[Si:1]12[SiH2][SiH]3[SiH2][SiH]([SiH2]1)[SiH2][SiH:2]2[SiH2]3", "etchant_smiles": "[F-:3].F", "numbered_atoms": "1 is the centre, 2 leaves it, and 3 or an atom like it attacks. Protons on N, O, S and halogens are free to move, so the names are of the starting forms.", "total_charge": -1, "method": {"search": "A learned potential (OrbMol-v2), with a correction for the solvent that we fitted to DFT, searched at random for the complexes, intermediates and saddles, with protons passing directly or by way of the other molecules. It kept only paths on which the named etchant breaks the named bond, though a water may bind the centre too, and which leave the cluster's other bonds whole. So an attack by another of the molecules, on another bond or on a capping group may be faster. Most of that search ran on a quicker network that we taught to copy the potential, which then refined the lowest. All structures are closed shells, so no path by way of radicals, or of the solid's own electrons and holes, was searched.", "structures_and_vibrations": "B3LYP-D4 in PySCF, in a C-PCM continuum of water with SMD's radii (but at least 2 Å for metals), then converged the lowest candidates, followed each saddle downhill to both its ends by relaxations in short steps, and gave the vibrations, by differences of its forces. Its basis is def2-SVP on H to F, and def2-TZVP on heavier atoms without the main groups' f functions, with diffuse functions on N, chalcogens and halogens. Every structure, vibration and energy here is from DFT or beyond. ", "energies": "Final energies are single points by PySCF, in the def2-TZVPD basis with density fitting, in SMD's continuum of water at 25 °C, with SMD18's radii for Br and I and at least 2 Å for each metal. Elements past Kr have def2's scalar-relativistic core potentials, and there is no other relativity, no spin–orbit coupling and no counterpoise correction. The second continuum is C-PCM, with 1.2 times the van der Waals radii (1.32 Å for H, and at least 2.4 Å for metals) and no surface tensions. The values in a vacuum are on the same structures. There most ions with two or more negative charges don't bind their last electrons, which only the basis holds in. CCSD(T) is a composite estimate of its basis limit in a vacuum, with ωB97M-V's solvation energy added: Hartree–Fock in quadruple zeta, MP2's correlation extrapolated from triple and quadruple zeta (both by PySCF), and Psi4's DLPNO-CCSD(T) less its local MP2 in triple zeta, with its normal cut-offs, but for a tight one on pairs and looser ones on triples. The bases are jun-cc-pV(n+d)Z for H, B to F and Al to Cl, cc-pwCVnZ for the d block, and aug-cc-pwCVnZ less its highest diffuse shell for the heavier p block, with core potentials from Cu on. The d block's outer cores and the heavier p block's d shells are correlated, and other cores are frozen. On 14 small reactions of ours, the local approximation was 0.014 eV (0.6% of their mean size) from canonical CCSD(T) on average, and at most 0.04 eV (3%), and bound every complex a little too weakly.", "charges_and_bond_orders": "Charges, Wiberg's bond orders (both in intrinsic atomic orbitals) and frontier levels are ωB97M-V's in SMD. Atoms are numbered by their lines in that point's own structure, and angles are in degrees.", "free_energies": "A free energy adds to each method's energy the zero-point and thermal terms of a rigid rotor and harmonic oscillator, with Grimme's free-rotor entropy for soft modes, at 1 mol/L. Each state is the lowest arrangement that was found for it, with no symmetry number or entropy of conformers, so values are for one bond. Changes of conformer and of hydrogen bonds, the moves of protons away from an intermediate's centre or within the reactants' and products' complexes, and a metal's uptake of water are all taken to be fast.", "barriers_and_rates": "The barrier is the largest rise in free energy along the path, from the separate reactants, their complex, or any intermediate that is reached before that rise's top. B3LYP-D4, with estimated thermal terms, judges which minima off the path are so reached. But where such a minimum seemed deep enough to raise the barrier, and its way in lay within about 30 kJ/mol of that top, ωB97M-V at 25 °C settles it for all methods. Every method's barrier is along the path that is lowest by ωB97M-V, which needn't be its own lowest. Rates are Eyring's, with no tunnelling or recrossing. The continuum is that of pure water at 25 °C at every temperature, which is a rough stand-in for a hot or concentrated bath, and its own entropy is counted in the energy. Bringing molecules together costs a gas's entropy here, so a barrier from the separate reactants probably grows too fast with temperature, by roughly 15 kJ/mol in 100 K, and these rates give no reliable activation energy."}, "known_errors": "These calculations missed their check against measurements, in every method. On 31 measured rates of molecules in water, ωB97M-V's barriers are 13 kJ/mol (17%) off on average, which is over a hundredfold in rate. It orders 49 of 53 clearly different pairs of molecules' rates rightly, but its differences are about as far off as the measured ones are large. Against 19 etch rates of Si, Ge and their compounds, each taken as one site's barrier, it's 27 kJ/mol (30%) off, and orders only 16 of 21 clear pairs rightly, so it doesn't predict selectivities. Its 22 activation energies are 30 kJ/mol (51%) too low on average. No molecule tested an oxidation, fluoride's attack on Si, or any bond of Si or Ge but Si–O, and nothing tested HfO₂, ZrO₂, a low-k film or any III–V compound but AlN. For Si–Si and Si–H bonds, ωB97M-V's barriers are 4 kJ/mol (5%) off on average against five etch rates of silicon, in baths with no oxidant. In our own tests, three new searches in place of the one, with an earlier and less thorough way of following them up, moved 102 barriers by 4 kJ/mol (6%) on average, 13 of them by over 10, and by at most 26. Converging and vibrating the structures again in a triple-zeta basis on every atom moved 21 smaller cases' barriers by 1.2 kJ/mol (1.4%) on average, and by at most 4. The forces leave out the grid's response. Adding it, on a finer grid, moved 34 structures' free energies by 0.3 kJ/mol on average (0.4% of a typical barrier), and by at most 3.", "separate_reactants": {"about": "The zero of every level is the cluster alone at 1 mol/L, and the etchant together with its waters at 1 mol/L, each in the continuum. The etchant's waters are arranged as in a further search, for forms with fewer hydrogen bonds, whose softer vibrations lower the free energy. ", "cluster": {"centre": "Si2", "centre's_charge": 0.6, "centre's_neighbours": [{"atoms": "Si2–Si8", "group": "SiH(Si)(Si), which leaves", "length_ang": 2.38, "bond_order": 0.94, "charge": 0.01}, {"atoms": "Si2–F1", "group": "F", "length_ang": 1.648, "bond_order": 0.6, "charge": -0.58, "hydrogen_bonds_accepted": 0, "angle_from_the_leaving_atom": 112}, {"atoms": "Si2–Si3", "group": "SiH₂(Si)", "length_ang": 2.354, "bond_order": 0.96, "charge": 0.2, "angle_from_the_leaving_atom": 106}, {"atoms": "Si2–Si10", "group": "SiH₂(Si)", "length_ang": 2.354, "bond_order": 0.96, "charge": 0.2, "angle_from_the_leaving_atom": 106}], "highest_filled_eV": -8.915, "lowest_empty_eV": -0.143}, "etchant_with_its_waters": {"molecules": "HF₂⁻ + 3 H₂O", "highest_filled_eV": -11.33, "imaginary_modes_counted_as_real_per_cm": ["52i"]}}, "mechanism": "associative: the centre takes a new group, and the bond breaks afterwards", "lowest_path_found": [{"point": "the reactants' complex", "molecules": "Si₉H₁₃F + HF₂⁻ + 3 H₂O", "free_energy_at_25_C_kJ_per_mol": {"ωB97M-V": 40.4, "PBE0-D3(BJ)": 38.8, "r²SCAN-D4": 36.1, "LC-ωPBE-D3(BJ)": 42.5, "ωB97M-V in C-PCM": 40.6}, "energy_without_thermal_terms_by_ωB97M-V_kJ_per_mol": -25.6, "centre": "Si2", "centre's_charge": 0.58, "centre's_neighbours": [{"atoms": "Si2–Si9", "group": "SiH(Si)(Si), which leaves", "length_ang": 2.379, "bond_order": 0.94, "charge": 0.01}, {"atoms": "Si2–F1", "group": "F", "length_ang": 1.656, "bond_order": 0.59, "charge": -0.57, "hydrogen_bonds_accepted": 1, "angle_from_the_leaving_atom": 112}, {"atoms": "Si2–Si3", "group": "SiH₂(Si)", "length_ang": 2.353, "bond_order": 0.96, "charge": 0.21, "angle_from_the_leaving_atom": 106}, {"atoms": "Si2–Si7", "group": "SiH₂(Si)", "length_ang": 2.351, "bond_order": 0.96, "charge": 0.21, "angle_from_the_leaving_atom": 106}]}, {"point": "saddle 1", "what": "Between the two ends of its descents, Si2–F11 forms.", "unstable_mode_per_cm": "93i", "that_mode_mostly_changes": ["Si2–F11"], "free_energy_at_25_C_kJ_per_mol": {"ωB97M-V": 53.7, "PBE0-D3(BJ)": 58.4, "r²SCAN-D4": 48.6, "LC-ωPBE-D3(BJ)": 62.4, "ωB97M-V in C-PCM": 48.4}, "energy_without_thermal_terms_by_ωB97M-V_kJ_per_mol": -19.1, "centre": "Si2", "centre's_charge": 0.7, "centre's_neighbours": [{"atoms": "Si2–Si9", "group": "SiH(Si)(Si), which leaves", "length_ang": 2.364, "bond_order": 0.93, "charge": 0.03}, {"atoms": "Si2–F1", "group": "F", "length_ang": 1.652, "bond_order": 0.59, "charge": -0.58, "hydrogen_bonds_accepted": 0, "angle_from_the_leaving_atom": 119}, {"atoms": "Si2–Si3", "group": "SiH₂(Si)", "length_ang": 2.347, "bond_order": 0.95, "charge": 0.2, "angle_from_the_leaving_atom": 110}, {"atoms": "Si2–Si7", "group": "SiH₂(Si)", "length_ang": 2.393, "bond_order": 0.89, "charge": 0.13, "angle_from_the_leaving_atom": 101}, {"atoms": "Si2–F11", "group": "F", "length_ang": 2.28, "bond_order": 0.15, "charge": -0.67, "hydrogen_bonds_accepted": 2, "angle_from_the_leaving_atom": 78}], "other_imaginary_modes_counted_as_real_per_cm": ["5i"]}, {"point": "intermediate 1", "what": "an adduct", "molecules": "Si₉H₁₃F₂⁻ + HF + 3 H₂O", "free_energy_at_25_C_kJ_per_mol": {"ωB97M-V": 36.6, "PBE0-D3(BJ)": 41.2, "r²SCAN-D4": 30.6, "LC-ωPBE-D3(BJ)": 50.3, "ωB97M-V in C-PCM": 37.4}, "energy_without_thermal_terms_by_ωB97M-V_kJ_per_mol": -36.6, "centre": "Si2", "centre's_charge": 0.8, "centre's_neighbours": [{"atoms": "Si2–Si9", "group": "SiH(Si)(Si), which leaves", "length_ang": 2.384, "bond_order": 0.9, "charge": -0.02}, {"atoms": "Si2–F1", "group": "F", "length_ang": 1.85, "bond_order": 0.35, "charge": -0.61, "hydrogen_bonds_accepted": 2, "angle_from_the_leaving_atom": 87}, {"atoms": "Si2–Si3", "group": "SiH₂(Si)", "length_ang": 2.363, "bond_order": 0.92, "charge": 0.17, "angle_from_the_leaving_atom": 109}, {"atoms": "Si2–Si7", "group": "SiH₂(Si)", "length_ang": 2.45, "bond_order": 0.82, "charge": 0.08, "angle_from_the_leaving_atom": 97}, {"atoms": "Si2–F11", "group": "F", "length_ang": 1.694, "bond_order": 0.53, "charge": -0.58, "hydrogen_bonds_accepted": 1, "angle_from_the_leaving_atom": 125}]}, {"point": "saddle 2", "what": "Between the two ends of its descents, Si2–Si9 breaks.", "unstable_mode_per_cm": "33i", "that_mode_mostly_changes": ["Si2–Si9"], "free_energy_at_25_C_kJ_per_mol": {"ωB97M-V": 45.2, "PBE0-D3(BJ)": 54.0, "r²SCAN-D4": 45.8, "LC-ωPBE-D3(BJ)": 71.3, "ωB97M-V in C-PCM": 44.2}, "energy_without_thermal_terms_by_ωB97M-V_kJ_per_mol": -26.6, "centre": "Si2", "centre's_charge": 1.09, "centre's_neighbours": [{"atoms": "Si2–Si9", "group": "SiH(Si)(Si), which leaves", "length_ang": 3.309, "bond_order": 0.21, "charge": -0.39}, {"atoms": "Si2–F1", "group": "F", "length_ang": 1.669, "bond_order": 0.55, "charge": -0.61, "hydrogen_bonds_accepted": 0, "angle_from_the_leaving_atom": 177}, {"atoms": "Si2–Si3", "group": "SiH₂(Si)", "length_ang": 2.352, "bond_order": 0.94, "charge": 0.16, "angle_from_the_leaving_atom": 79}, {"atoms": "Si2–Si7", "group": "SiH₂(Si)", "length_ang": 2.353, "bond_order": 0.94, "charge": 0.17, "angle_from_the_leaving_atom": 80}, {"atoms": "Si2–F12", "group": "F", "length_ang": 1.642, "bond_order": 0.6, "charge": -0.58, "hydrogen_bonds_accepted": 0, "angle_from_the_leaving_atom": 81}]}, {"point": "intermediate 2", "what": "an intermediate with the bond broken and a new group on the centre", "molecules": "Si₉H₁₃F₂⁻ + HF + 3 H₂O", "free_energy_at_25_C_kJ_per_mol": {"ωB97M-V": 44.8, "PBE0-D3(BJ)": 59.5, "r²SCAN-D4": 45.0, "LC-ωPBE-D3(BJ)": 75.7, "ωB97M-V in C-PCM": 37.9}, "energy_without_thermal_terms_by_ωB97M-V_kJ_per_mol": -24.4, "centre": "Si2", "centre's_charge": 1.16, "centre's_neighbours": [{"atoms": "Si2–Si9", "group": "SiH(Si)(Si), which leaves", "length_ang": 4.745, "bond_order": 0, "charge": -0.41}, {"atoms": "Si2–F1", "group": "F", "length_ang": 1.633, "bond_order": 0.62, "charge": -0.58, "hydrogen_bonds_accepted": 0, "angle_from_the_leaving_atom": 118}, {"atoms": "Si2–Si3", "group": "SiH₂(Si)", "length_ang": 2.358, "bond_order": 0.94, "charge": 0.17, "angle_from_the_leaving_atom": 66}, {"atoms": "Si2–Si7", "group": "SiH₂(Si)", "length_ang": 2.357, "bond_order": 0.94, "charge": 0.17, "angle_from_the_leaving_atom": 65}, {"atoms": "Si2–F11", "group": "F", "length_ang": 1.653, "bond_order": 0.58, "charge": -0.6, "hydrogen_bonds_accepted": 0, "angle_from_the_leaving_atom": 142}], "imaginary_modes_counted_as_real_per_cm": ["6i"]}, {"point": "saddle 3", "what": "Between the two ends of its descents, Si2–O15 forms, H29 moves from F12 to O15 and H35 moves from O15 to Si9.", "unstable_mode_per_cm": "945i", "that_mode_mostly_changes": ["O15–H35", "Si9–H35"], "free_energy_at_25_C_kJ_per_mol": {"ωB97M-V": 67.9, "PBE0-D3(BJ)": 74.2, "r²SCAN-D4": 52.8, "LC-ωPBE-D3(BJ)": 86.7, "ωB97M-V in C-PCM": 60.4}, "energy_without_thermal_terms_by_ωB97M-V_kJ_per_mol": 5.9, "centre": "Si2", "centre's_charge": 1.16, "centre's_neighbours": [{"atoms": "Si2–Si9", "group": "SiH(Si)(Si), which leaves", "length_ang": 4.685, "bond_order": 0, "charge": -0.23}, {"atoms": "Si2–F1", "group": "F", "length_ang": 1.632, "bond_order": 0.62, "charge": -0.58, "hydrogen_bonds_accepted": 0, "angle_from_the_leaving_atom": 116}, {"atoms": "Si2–Si3", "group": "SiH₂(Si)", "length_ang": 2.358, "bond_order": 0.94, "charge": 0.17, "angle_from_the_leaving_atom": 66}, {"atoms": "Si2–Si7", "group": "SiH₂(Si)", "length_ang": 2.358, "bond_order": 0.94, "charge": 0.17, "angle_from_the_leaving_atom": 66}, {"atoms": "Si2–F11", "group": "F", "length_ang": 1.651, "bond_order": 0.58, "charge": -0.6, "hydrogen_bonds_accepted": 0, "angle_from_the_leaving_atom": 144}, {"atoms": "Si2–O15", "group": "OH₃", "length_ang": 2.769, "bond_order": 0.08, "charge": -0.66, "hydrogen_bonds_accepted": 0, "angle_from_the_leaving_atom": 39}], "other_changing_bonds": [{"atoms": "Si9–H35", "length_ang": 1.873, "bond_order": 0.51}, {"atoms": "F12–H29", "length_ang": 1.336, "bond_order": 0.26}, {"atoms": "O15–H29", "length_ang": 1.073, "bond_order": 0.58}, {"atoms": "O15–H35", "length_ang": 1.222, "bond_order": 0.41}]}, {"point": "the products' complex", "molecules": "Si₉H₁₄F₃⁻ + 3 H₂O", "free_energy_at_25_C_kJ_per_mol": {"ωB97M-V": -102.0, "PBE0-D3(BJ)": -65.6, "r²SCAN-D4": -91.1, "LC-ωPBE-D3(BJ)": -79.1, "ωB97M-V in C-PCM": -101.2}, "energy_without_thermal_terms_by_ωB97M-V_kJ_per_mol": -171.8, "centre": "Si2", "centre's_charge": 1.24, "centre's_neighbours": [{"atoms": "Si2–Si9", "group": "SiH₂(Si)(Si), which leaves", "length_ang": 4.782, "bond_order": 0, "charge": 0.2}, {"atoms": "Si2–F1", "group": "F", "length_ang": 1.84, "bond_order": 0.37, "charge": -0.62, "hydrogen_bonds_accepted": 2}, {"atoms": "Si2–Si3", "group": "SiH₂(Si)", "length_ang": 2.352, "bond_order": 0.91, "charge": 0.15}, {"atoms": "Si2–Si7", "group": "SiH₂(Si)", "length_ang": 2.353, "bond_order": 0.91, "charge": 0.14}, {"atoms": "Si2–F11", "group": "F", "length_ang": 1.657, "bond_order": 0.59, "charge": -0.6, "hydrogen_bonds_accepted": 0}, {"atoms": "Si2–F12", "group": "F", "length_ang": 1.723, "bond_order": 0.48, "charge": -0.65, "hydrogen_bonds_accepted": 0}]}], "barrier": {"at_25_C_kJ_per_mol": {"ωB97M-V": 67.9, "PBE0-D3(BJ)": 74.2, "r²SCAN-D4": 52.8, "LC-ωPBE-D3(BJ)": 86.7, "ωB97M-V in C-PCM": 60.4}, "range_over_the_methods_kJ_per_mol": 33.9, "that_range_as_percent_of_ωB97M-V's_barrier": 50, "by_ωB97M-V_it_runs": "from the separate reactants to saddle 3", "its_parts_by_ωB97M-V_kJ_per_mol": {"energy_in_a_vacuum": -68.0, "the_continuum": 73.9, "zero_point_energy": -1.7, "thermal_enthalpy": -5.2, "minus_T_times_entropy": 68.9}, "the_same_rise_by_the_structures'_B3LYP-D4_kJ_per_mol": 73.7}, "rates": [{"celsius": 25, "barrier_by_ωB97M-V_kJ_per_mol": 67.9, "log10_of_the_rate_per_second_with_1_mol_per_L_of_etchant": {"ωB97M-V": 0.9, "PBE0-D3(BJ)": -0.2, "r²SCAN-D4": 3.5, "LC-ωPBE-D3(BJ)": -2.4, "ωB97M-V in C-PCM": 2.2}, "log10_of_the_dilute_rate_constant_from_the_separate_reactants_by_ωB97M-V_L_per_mol_s": 0.9}, {"celsius": 80, "barrier_by_ωB97M-V_kJ_per_mol": 80.4, "log10_of_the_rate_per_second_with_1_mol_per_L_of_etchant": {"ωB97M-V": 1.0, "PBE0-D3(BJ)": 0.0, "r²SCAN-D4": 3.2, "LC-ωPBE-D3(BJ)": -1.8, "ωB97M-V in C-PCM": 2.1}}], "net_reaction": {"about": "That bond's reaction with the neutral reagent, between separate molecules in the continuum with no explicit water, each at 1 mol/L but for water, which is pure. Against eight measured equilibria, ωB97M-V's net reactions are 28 kJ/mol (109%) too favourable for the four in which HF replaces a borate's OH, and 6 (47%) off on average for the rest. Against the NBS tables (Wagman et al., J. Phys. Chem. Ref. Data 11, Suppl. 2, 1982), ωB97M-V in SMD hydrates a lone HF 14 kJ/mol (43%) too weakly, and a water 4 kJ/mol (16%) too strongly, which by itself makes the side with HF too high.", "smiles": "F + F[Si]12[SiH2][SiH]3[SiH2][SiH]([SiH2][SiH]1[SiH2]3)[SiH2]2 >> F[Si]1(F)[SiH2][SiH]2[SiH2][SiH2][SiH2][SiH]([SiH2]2)[SiH2]1", "free_energy_at_25_C_kJ_per_mol": {"ωB97M-V": -105.1, "PBE0-D3(BJ)": -84.4, "r²SCAN-D4": -103.6, "LC-ωPBE-D3(BJ)": -91.4, "CCSD(T)": -97.0, "ωB97M-V in C-PCM": -104.7}, "energy_without_thermal_terms_by_ωB97M-V_kJ_per_mol": -134.9}, "starts_in_the_search": 9033, "series": ["A bond across the dimer of a nine-atom cage cut from Si(100) and capped with H, in which what changes is the centre's groups", "Si–Si bonds of a centre with F in cages cut from silicon, in which what changes is the site", "SiF–Si across the dimer of a nine-atom cage cut from Si(100) and capped with H with each etchant"], "structures_ang": {"the separate cluster": ["F -3.486 -0.109 1.124", "Si -1.876 0.014 0.792", "Si -1.090 2.230 0.892", "Si 0.781 2.036 -0.520", "Si 2.333 0.536 0.418", "Si 1.352 -1.550 0.894", "Si 0.312 -2.392 -1.038", "Si -1.350 -0.764 -1.395", "Si -0.238 1.053 -2.395", "Si -0.539 -1.249 2.261", "H -2.074 3.180 0.304", "H -0.768 2.658 2.279", "H 1.432 3.346 -0.802", "H 3.463 0.340 -0.533", "H 2.888 1.119 1.672", "H 2.357 -2.471 1.492", "H 1.226 -2.518 -2.205", "H -0.282 -3.726 -0.752", "H -2.542 -1.249 -2.143", "H -1.198 2.011 -3.009", "H 0.725 0.611 -3.438", "H -0.264 -0.537 3.537", "H -1.161 -2.568 2.563"], "the reactants' complex": ["F -1.477 1.179 -2.076", "Si -0.528 -0.105 -1.638", "Si 0.997 -0.666 -3.340", "Si 2.652 -1.712 -2.039", "Si 1.741 -3.643 -1.053", "Si -0.185 -3.150 0.205", "Si -1.765 -2.042 -1.143", "Si 0.318 -1.453 1.750", "Si 0.775 0.347 0.301", "Si 2.982 -0.042 -0.418", "F 0.269 4.070 2.862", "F -0.436 4.689 0.780", "O -1.006 1.820 3.739", "O -2.367 3.152 -0.175", "O -2.669 1.094 1.592", "H 0.389 -1.538 -4.379", "H 1.545 0.557 -3.988", "H 3.875 -2.051 -2.819", "H 1.405 -4.626 -2.120", "H 2.757 -4.268 -0.160", "H -0.727 -4.391 0.824", "H -2.154 -2.794 -2.365", "H -2.985 -1.730 -0.351", "H -0.848 -1.205 2.635", "H 1.499 -1.772 2.597", "H 0.544 1.699 0.868", "H 3.572 1.164 -1.062", "H 3.869 -0.464 0.699", "H -1.592 1.559 2.994", "H -0.072 4.374 1.840", "H -0.544 2.626 3.421", "H -2.005 2.675 -0.940", "H -1.628 3.723 0.153", "H -2.598 1.853 0.958", "H -3.603 1.067 1.846"], "saddle 1": ["F 0.342 2.535 1.268", "Si 0.745 1.064 0.633", "Si -0.440 -0.866 1.249", "Si 0.308 -2.331 -0.435", "Si 2.542 -2.850 0.096", "Si 3.845 -0.905 0.328", "Si 2.805 0.634 1.772", "Si 3.709 0.360 -1.646", "Si 1.423 0.917 -1.626", "Si 0.368 -1.039 -2.395", "F -1.203 1.478 -0.476", "F -5.038 -0.367 2.597", "O -2.757 2.937 1.025", "O -4.738 1.115 0.710", "O -3.218 0.002 -1.231", "H -1.919 -0.742 1.288", "H 0.005 -1.383 2.575", "H -0.492 -3.584 -0.552", "H 3.126 -3.718 -0.967", "H 2.581 -3.627 1.368", "H 5.239 -1.279 0.706", "H 3.708 1.823 1.856", "H 2.667 0.104 3.161", "H 4.112 -0.376 -2.876", "H 4.591 1.556 -1.525", "H 1.094 2.125 -2.432", "H -0.987 -0.790 -2.951", "H 1.173 -1.714 -3.452", "H -4.897 0.255 1.801", "H -2.103 2.418 0.479", "H -2.361 2.993 1.907", "H -4.292 0.639 -0.040", "H -4.085 1.832 0.932", "H -2.411 0.542 -1.006", "H -3.442 0.242 -2.141"], "intermediate 1": ["F -1.029 -1.489 -0.095", "Si -0.574 0.268 0.264", "Si 0.281 -0.421 2.356", "Si 2.597 -0.428 1.918", "Si 3.352 1.795 1.855", "Si 2.057 3.050 0.352", "Si -0.235 2.654 0.702", "Si 2.234 2.066 -1.769", "Si 1.127 0.032 -1.390", "Si 2.690 -1.312 -0.256", "F -2.206 0.576 -0.071", "F -5.310 -2.014 -0.376", "O -3.105 -2.698 1.286", "O -1.903 -2.426 -2.475", "O -3.898 -0.721 -1.836", "H -0.031 0.527 3.463", "H -0.142 -1.780 2.802", "H 3.387 -1.211 2.913", "H 3.257 2.384 3.222", "H 4.791 1.835 1.464", "H 2.495 4.477 0.374", "H -0.939 3.549 -0.274", "H -0.653 3.148 2.053", "H 3.630 1.867 -2.253", "H 1.526 2.906 -2.779", "H 0.653 -0.630 -2.641", "H 2.255 -2.738 -0.240", "H 4.059 -1.266 -0.843", "H -4.723 -1.458 -1.013", "H -2.377 -2.263 0.798", "H -3.902 -2.502 0.760", "H -1.458 -2.156 -1.641", "H -1.314 -2.117 -3.181", "H -3.226 -1.355 -2.207", "H -3.367 -0.151 -1.242"], "saddle 2": ["F 2.433 -2.235 -1.593", "Si 1.007 -1.542 -1.073", "Si 1.757 0.527 -0.241", "Si 0.427 2.328 -0.946", "Si -0.173 2.047 -3.197", "Si -1.570 0.181 -3.467", "Si -0.355 -1.765 -2.978", "Si -3.193 0.065 -1.785", "Si -1.814 -0.265 0.095", "Si -1.416 2.025 0.464", "F 2.807 0.206 4.111", "F 0.675 -2.659 0.085", "O 0.035 0.610 3.958", "O -0.056 -1.902 2.825", "O 2.601 -1.947 3.031", "H 3.183 0.691 -0.660", "H 1.751 0.467 1.246", "H 1.199 3.598 -0.796", "H 1.045 1.910 -4.048", "H -0.890 3.269 -3.665", "H -2.049 0.121 -4.881", "H -1.299 -2.893 -2.730", "H 0.525 -2.180 -4.112", "H -4.126 1.235 -1.830", "H -4.034 -1.129 -2.115", "H -2.834 -0.582 1.172", "H -2.491 3.037 0.217", "H -0.915 2.330 1.845", "H -0.285 -1.800 1.884", "H 1.011 0.639 4.028", "H -0.188 1.271 3.282", "H -0.140 -0.995 3.209", "H 1.612 -2.021 2.884", "H 2.999 -1.941 2.146", "H 2.761 -0.701 3.638"], "intermediate 2": ["F 2.138 -0.968 2.098", "Si 0.844 0.009 1.903", "Si -1.169 -1.194 1.664", "Si -2.907 0.215 0.931", "Si -2.365 2.433 1.472", "Si -0.586 3.144 0.117", "Si 1.370 1.994 0.747", "Si -1.038 2.663 -2.139", "Si -1.057 0.324 -2.433", "Si -3.143 -0.030 -1.395", "F 0.681 0.581 3.446", "F 3.651 -0.813 -1.108", "O 4.093 -3.307 0.039", "O 1.384 -3.709 -0.263", "O 1.312 -1.037 -0.591", "H -1.012 -2.371 0.772", "H -1.474 -1.703 3.034", "H -4.136 -0.178 1.685", "H -3.550 3.303 1.220", "H -2.026 2.565 2.919", "H -0.342 4.597 0.368", "H 2.145 2.813 1.726", "H 2.248 1.741 -0.423", "H 0.073 3.321 -2.900", "H -2.259 3.455 -2.505", "H -1.524 0.286 -3.880", "H -4.308 0.829 -1.792", "H -3.637 -1.433 -1.581", "H 2.639 -0.860 -0.921", "H 4.097 -2.430 -0.398", "H 4.662 -3.866 -0.513", "H 0.993 -3.956 0.589", "H 2.360 -3.693 -0.109", "H 1.194 -2.023 -0.511", "H 0.648 -0.705 -1.269"], "saddle 3": ["F 2.093 -0.894 2.325", "Si 0.805 0.083 2.104", "Si -1.198 -1.132 1.831", "Si -2.911 0.222 0.947", "Si -2.429 2.478 1.378", "Si -0.560 3.149 0.128", "Si 1.364 2.045 0.922", "Si -0.827 2.578 -2.134", "Si -0.892 0.230 -2.261", "Si -3.029 -0.174 -1.364", "F 0.615 0.672 3.635", "F 3.542 -0.810 -1.127", "O 4.016 -3.299 -0.587", "O 1.334 -3.682 -0.243", "O 1.253 -0.993 -0.407", "H -0.994 -2.343 0.997", "H -1.571 -1.579 3.204", "H -4.176 -0.145 1.652", "H -3.602 3.314 0.994", "H -2.188 2.692 2.834", "H -0.346 4.614 0.325", "H 2.063 2.910 1.916", "H 2.312 1.765 -0.185", "H 0.357 3.146 -2.850", "H -2.016 3.310 -2.668", "H -1.053 -0.055 -3.735", "H -4.154 0.639 -1.922", "H -3.443 -1.603 -1.521", "H 2.263 -0.856 -0.744", "H 3.909 -2.335 -0.837", "H 4.391 -3.730 -1.369", "H 1.163 -3.994 0.659", "H 2.321 -3.677 -0.337", "H 1.144 -1.983 -0.342", "H 0.447 -0.562 -1.217"], "the products' complex": ["F 0.191 2.054 -0.541", "Si -1.139 1.395 -1.626", "Si -2.344 0.980 0.351", "Si -1.264 -0.614 1.708", "Si 1.034 -0.803 1.259", "Si 1.418 -1.469 -0.960", "Si 0.533 0.023 -2.553", "Si 0.369 -3.542 -1.290", "Si -1.936 -3.272 -0.951", "Si -2.274 -2.692 1.297", "F -1.275 2.922 -2.255", "F -2.385 0.819 -2.668", "O 3.193 3.224 2.003", "O 0.449 3.163 1.936", "O 2.974 2.403 -0.693", "H -2.449 2.245 1.135", "H -3.736 0.505 0.104", "H -1.448 -0.272 3.150", "H 1.590 -1.859 2.155", "H 1.749 0.460 1.576", "H 2.887 -1.637 -1.167", "H 1.653 0.882 -3.036", "H 0.067 -0.778 -3.721", "H 0.647 -4.039 -2.667", "H 0.874 -4.564 -0.330", "H -2.424 -2.161 -1.816", "H -3.729 -2.618 1.609", "H -1.680 -3.757 2.154", "H 2.007 2.269 -0.713", "H 0.287 2.807 1.036", "H 3.480 2.497 2.576", "H 0.017 4.030 1.945", "H 2.206 3.226 2.071", "H 3.150 2.673 0.235", "H -2.692 -4.503 -1.316"]}, "run_times": ["search by a learned potential (OrbMol-v2) plus a model of solvation (35 atoms): 986 s on 32 vCPUs (AMD EPYC).", "convergence of saddles, with the descents to their ends, by B3LYP-D4 in C-PCM water, in PySCF, 3 runs (35 atoms): 1,709 to 2,226 s each on 16 vCPUs (AMD EPYC, Intel Xeon).", "relaxation of the lowest candidates by B3LYP-D4 in C-PCM water, in PySCF, 7 runs (23 to 35 atoms): 75 to 1,477 s each on 16 vCPUs (AMD EPYC, Intel Xeon).", "vibrations by B3LYP-D4 in C-PCM water, in PySCF, 16 runs (23 to 35 atoms): 450 to 2,029 s each on 32 vCPUs (AMD EPYC, Intel Xeon).", "search by a learned potential (OrbMol-v2) plus a model of solvation, 3 runs (12 to 25 atoms): 33 to 333 s each on 16 vCPUs (AMD EPYC).", "relaxation of the lowest candidates by B3LYP-D4 in C-PCM water, in PySCF, 2 runs (2 to 12 atoms): 12 to 105 s each on 4 vCPUs (AMD EPYC).", "vibrations by B3LYP-D4 in C-PCM water, in PySCF, 2 runs (2 to 12 atoms): 7 to 189 s each on 4 vCPUs (AMD EPYC).", "search by a learned potential (OrbMol-v2) plus a model of solvation (2 atoms): 11 s on 4 vCPUs (AMD EPYC).", "def2-TZVPD single points in PySCF, in four functionals in SMD water, and in ωB97M-V also in C-PCM and a vacuum, 8 runs (25 to 35 atoms): 537 to 1,426 s each on 8 vCPUs (AMD EPYC).", "def2-TZVPD single points in PySCF, in four functionals in SMD water, and in ωB97M-V also in C-PCM and a vacuum, 3 runs (2 to 23 atoms): 11 to 655 s each on 4 vCPUs (AMD EPYC, Intel Xeon)."]}